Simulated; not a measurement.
{"formula": "Ni5Zn", "space_group": "C2/m", "property": "magnetocrystalline anisotropy and orbital moments", "method": {"name": "r²SCAN with spin–orbit coupling, in the projected form, by second variation, summed by tetrahedra, without the spins' canting", "program": "dft", "known_error": "On 20 ferromagnetic metals in our tests, given their measured structures and orders, it had the measured easy direction for 16 and the anisotropy constant within a factor of two for 10, but another order can reverse its sign. r²SCAN has no unique form for spins that can tilt. On 60 random magnets with small cells, in the DFT code but with smearing, older PAW data and coarser k-meshes, the spin–orbit part in its multicollinear form, which we trust less, differed from the projected form's by a median of 21%, and had the other sign for 6."}, "notes": ["The anisotropy is for 0 K, and includes the dipolar energy. We haven't tested the orbital moments against measurements.", "An element's sites are numbered as they come in the structure.", "The remaining notes are on the crystal's structure and ground state.", "r²SCAN can give a metal moments that are too large, or that the real one lacks, and can choose the wrong order."], "caution": "Some of these results are doubtful; see the notes after them.", "structure": {"cell": {"a": 10.74, "b": 2.496, "c": 4.994, "beta": 103.45}, "sites": [["Ni", "2a", 0, 0, 0], ["Ni", "4i", 0.3297, 0, 0.6672], ["Ni", "4i", 0.332, 0, 0.1625], ["Zn", "2c", 0, 0, 0.5]], "relaxed_in": "r²SCAN", "starting_structure": "a calculated one from the Alexandria database"}, "values": {"anisotropy_constant_MJ_per_m3": 0.038, "anisotropy_energy_meV_per_magnetic_atom": 0.0031, "easy_axis": "b", "hard_axis": "c", "direction_is_clear_of_the_k_point_error": false, "spin_magnetisation_T": 0.53, "orbital_moments_μB": {"spins along b": {"Ni1": 0.044, "Ni2": 0.04, "Ni3": 0.044}, "spins along [201]": {"Ni1": 0.046, "Ni2": 0.043, "Ni3": 0.044}}}, "ground_state": {"method": "r²SCAN", "program": "dft", "energy_above_hull_meV_per_atom": 28, "magnetic_order": "ferromagnetic"}, "notes_on_the_results": {"notes": ["Spin–orbit coupling is added to the collinear state by second variation. In r²SCAN the spin moments within atomic spheres are Ni1 0.71, Ni2 0.64, Ni3 0.65, Zn −0.04 μB.", "The easiest direction comes out as b. Spins along [201] cost 0.0031 meV per magnetic atom more, and along c, the hardest, 0.0143. The barrier between the first two is K = 0.038 MJ/m³, to within about 0.044 from the k-points and how they are summed. K is too near its error, so which direction is easier isn't settled.", "In meV per magnetic atom, the energy along [201] less that along b is made of +0.0016 from spin–orbit coupling in second variation with smearing, +0.0006 from removing the smearing and +0.0009 from the dipolar fields between the atoms (without a sample's shape). Half the change in each element's spin–orbit energy is Ni +0.0044, Zn −0.0025. That splits what two elements cause together equally between them, and would add up to the first part if second order were exact.", "Orbital moments are means over a site's atoms, projected on orthogonalised (Löwdin) atomic orbitals, in second variation, and positive where parallel to the atom's spin.", "The anisotropy field 2|K|/M would be 0.183 T and the hardness 0.42, but no field, magnetic hardness or energy product is given as a value, since K's sign isn't settled.", "The dipolar part is summed over the spin density of the run without spin–orbit coupling. It leaves out each atom's field on itself, taking an atom to be all the points that lie nearest to it. With touching spheres as the atoms, it would be +0.0008 meV per magnetic atom, in place of +0.0009.", "In its projected form, r²SCAN sees the spin density only along the direction that is being tested, so a tilt of the spins away from that direction has no exchange field. Symmetry lets the spins cant when they lie along some of these directions. The projected form leaves out the energy of that canting, which can exceed the whole anisotropy, and reverse its sign.", "The finest k-mesh has 4,800 points. The directions' energies are summed on it by tetrahedra, which have no smearing but converge more slowly with the k-mesh. The density, the spin and orbital moments and the elements' shares have a Gaussian smearing of 0.1 eV. The PAW data and the cutoff, of 528 eV, are the defaults of the DFT code.", "The remaining notes are on the crystal's structure and ground state.", "Another structure of this formula, one from Alexandria in space group Cmmm, lies 11 meV per atom below the crystal."]}, "run_times": {"this_property": ["r²SCAN single point (6 atoms, 600 k-points, spin-polarised): 22 s on 4 vCPUs (Intel Xeon).", "NumPy and SciPy, dipolar sum over the spin density: 2 s on 4 vCPUs (Intel Xeon).", "r²SCAN single point with force-theorem magnetic anisotropy, continued from the converged state (6 atoms, 600 k-points, 4,800-point k-mesh for the non-self-consistent bands, spin-polarised): 3.0 min on 4 vCPUs (Intel Xeon).", "Together these used 14 vCPU-minutes."]}}